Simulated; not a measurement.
{"formula": "LaNi2As2", "space_group": "P4/nmm", "property": "orbital make-up of the electronic states", "method": {"name": "r²SCAN, with Löwdin's projections of the states", "program": "our DFT code", "known_error": "In our tests on 61 crystals, our DFT code and VASP agreed within 0.05 eV on a centre and 1 point on a share nine times in ten, but another choice of orbitals often changes a share by 10 to 60% of itself, and typically moves a centre by 0.1 eV, or by 0.3 for an early metal's d and 0.7 for a metal's p."}, "notes": ["Our DFT code projects the states on free atoms' orbitals, made orthogonal by Löwdin's method, and our own script averages over energy, so counts and shares are approximate.", "A shell's centre is the mean energy of the middle 80% of its filled states, over all its element's atoms, and its marks are the means around their 10% and 90% points. Its count includes its share of the bonds, so a formally empty shell has one too.", "Energies are from the Fermi level, and states are counted down to −12 eV, or −17 for La 5d, As 4s and As 4p. A shell may have gaps between its marks, so its centre is a mean and needn't be a level. Weight in a distant band can pull a mark far out, and the centre too.", "Densities of states are of both spins, and are converged to about 5%, except beside narrow peaks and in dips. Those at the Fermi level are averaged over about 0.1 eV, so beside a steep edge they take in its tail.", "The rest of the states lies in shells that aren't named, such as most elements' outer s, or in no orbital, as between the atoms. Most metals' empty p shells aren't projected on, so their neighbours' counts and shares take in part of that weight.", "The d shell of La is wide enough to take in part of the neighbours' states, so its weight in the filled states and at the Fermi level can be too high.", "The f shell of La is empty in the free atom, so its count is mixed in from other states, and its weight in the filled states and at the Fermi level depends much on the projection.", "The remaining notes are on the crystal's structure and ground state.", "A real form can lie above another if it is made at high pressure or temperature. DFT can also misrank two forms, as r²SCAN puts rutile above anatase, and hcp Co above bcc."], "caution": "The crystal's structure or ground state is in some doubt; see the notes after the results.", "values": {"filled_shells": {"La 5d": {"electrons_per_atom": 2.3, "centre_eV": null, "lower_mark_eV": null, "upper_mark_eV": -0.5}, "La 4f": {"electrons_per_atom": 0.2, "centre_eV": -1.99, "lower_mark_eV": -5.3, "upper_mark_eV": -0.3}, "Ni 3d": {"electrons_per_atom": 8.9, "centre_eV": -2.03, "lower_mark_eV": -3.9, "upper_mark_eV": -0.8}, "As 4s": {"electrons_per_atom": 1.6, "centre_eV": -11.64, "lower_mark_eV": -12.8, "upper_mark_eV": -7.0}, "As 4p": {"electrons_per_atom": 3.6, "centre_eV": -4.05, "lower_mark_eV": -6.1, "upper_mark_eV": -1.2}}, "states_at_the_fermi_level_per_eV_per_atom": 0.38, "mean_states_per_eV_per_atom_in_ranges_from_the_fermi_level": {"−1.5 to 0 eV": 0.86, "−0.3 to 0 eV": 0.52, "0 to 0.3 eV": 0.38, "0 to 1.5 eV": 0.33}, "shares_at_the_fermi_level_percent": {"Ni 3d": 52, "As 4p": 24, "La 5d": 14, "La 4f": 4, "As 4s": 2, "the rest": 4}, "states_at_the_fermi_level_per_eV_per_atom_of_its_element": {"La 5d": 0.27, "La 4f": 0.067, "Ni 3d": 0.49, "As 4s": 0.02, "As 4p": 0.23}}, "structure": {"origin_choice": 2, "cell": {"a": 4.249, "c": 9.429}, "sites": [["La", "2c", 0.25, 0.25, 0.2468], ["Ni", "2a", 0.75, 0.25, 0], ["Ni", "2c", 0.25, 0.25, 0.6148], ["As", "2b", 0.75, 0.25, 0.5], ["As", "2c", 0.25, 0.25, 0.8722]], "relaxed_in": "r²SCAN", "starting_structure": "a calculated one from the Materials Project"}, "ground_state": {"method": "r²SCAN", "program": "our DFT code", "energy_above_hull_meV_per_atom": 10, "magnetic_order": "none"}, "notes_on_the_results": {"notes": ["Part of La 5d lies far down, among the s bands, which pull its lower mark down to −9.7 eV, and can pull its centre too, which comes out at −3.21 eV, so neither is given as a value.", "Within 1.5 eV of the Fermi level the density of states, per eV and atom and averaged over about 0.1 eV, is highest (2.15) at the lower end of that range. Within 1.5 eV of the Fermi level it is lowest (0.22) at +1.10 eV.", "The remaining notes are on the crystal's structure and ground state.", "The crystal lies 10 meV per atom above another structure of this formula, one from our own calculations in space group Pnma."]}, "run_times": {"this_property": ["Our DFT code, r²SCAN single point with density of states (10 atoms, 324 k-points, 1,792-point k-mesh for the density of states): 21 s on 16 vCPUs (AMD EPYC)."]}}